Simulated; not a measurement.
{"material": "amorphous SiO₂/largely crystalline HfO₂ with an oxide layer of Te, at 10.9×10¹⁴ cations/cm²", "family": "thinner and thicker dipole layers between amorphous silica and largely crystalline hafnia", "design": {"dopant": "Te", "codopant": null, "share": 50, "cations": 12}, "added_cations_1e14_per_cm2": {"Te": 10.88}, "method": "Learned potentials made this structure. NEP89 quenched the two films, and PET-MAD relaxed them, and then, with every mass set to 25 u, melted the middle of the stack at 5000 K, held it at 3200 K for 4.5 ps, cooled it to 1400 K in 9 ps and then to 100 K, and relaxed it. r²SCAN at 500 eV (PAW, Γ point, dipole correction) then relaxed it for up to 12 steps, towards 0.12 eV/Å. Atoms tagged 0 stayed where the potentials put them, and those tagged 2 moved as one body. The undoped stacks' and crystalline oxides' values were calculated beforehand in the DFT code, with the same PAW files. A threshold shift is the vacuum step of a blank, which is the same stack with a layer of HfO₂, less this stack's. The blank's layer has as many cations as this one. What HSE06 adds to the blank is taken from a blank with eight. No cell was tested for whether bonds still join the silica to the hafnia.", "check_against_measurements": "At this dose the method failed its check. With La, Al and Y, mean shifts from the blank were 0.37 V off, where predicting no shift gives 0.29, though the three came out in the measured order. From the stack with no layer, which wasn't the check's zero, they were 0.20 V off. The measured values were interpolated or scaled from other doses, and the other elements and quantities are unchecked at this one. No measured shift was compared for Te.", "limits": "There is no silicon channel, gate metal or fixed charge, and the layer was put at the interface by hand. The potentials have no explicit long-range electrostatics. PET-MAD's energies favour large dipoles more than r²SCAN's do, so it probably exaggerates differences between layers. The slab's free faces can set its gap. The melt's height is fixed by an assumed volume for each oxide, which the added thickness mostly repeats.", "note": "This is one small glass. Its step scatters from glass to glass by 0.6 to 1.2 V, depending on the layer, so only the mean of many is a prediction. A state's shares are as the DFT code divides it among the atoms, and another division would give other shares.", "zero_of_the_shifts": "The blank only adds HfO₂ to HfO₂, which should shift nothing, yet its vacuum step lies 0.41 ± 0.05 V from that of the stack with no layer, for an unknown cause. So the zero of these shifts is unsure by about that much, and those from the blank were mostly more negative than the measured ones.", "threshold_shift_of_all_cells_V": {"mean": -0.941, "standard_error": 0.08, "cells": 128, "mean_from_the_stack_with_no_layer": -0.531}, "r2SCAN": {"vacuum_step_hafnia_less_silica_eV": -1.154, "slab_gap_eV": 3.503, "highest_filled_state_shares": {"Si": 0.02, "O": 0.73, "Hf": 0.0, "Te": 0.25}, "lowest_empty_state_shares": {"Si": 0.01, "O": 0.45, "Hf": 0.05, "Te": 0.49}, "threshold_shift_V": -0.69, "largest_force_left_eV_per_angstrom": 0.223, "dopants": {"Te": {"effective_coordination_number": 3.5, "oxygen_bond_angstrom": 1.945, "share_of_its_oxygens_on_Si": 0.38, "share_of_its_oxygens_on_Hf": 0.38}}, "Si_O_Si_bridges": 41, "oxygens_on_one_Si": 14, "O_O_bonds": 0}, "structure_from_the_learned_potentials": {"cell_angstrom": [10.5, 10.5, 32.0], "elements": "Si O O O O Si O Si O O O O O O O O Si O O O O Si Si O Si Si Si Si O O O O O O O O O Si O O O Si Si O O O Si O Si Si Si Si O O Si O O O O O O O Si Si O O Si Si O Si O O Hf O O O Hf O O Hf O Hf Hf Hf O O O Hf Hf Hf O O O O O O O O O O O Hf O Hf Hf O O O Hf Hf O Hf O Hf O O O O O Hf Hf O O O O O Hf O O O O Hf Hf O Hf O O O O O O O Hf Hf O O Te O Te O O O O O O Te O O O O Te O O O O Te Te O Te O O Te O O Te Te Te O O Te", "tags": "111110011001101000000000011101110111111111001001100110110110101100000001212111111121211212121212122122221121111111212222212221112212211122221222111111111111111111111111111111111111", "positions_angstrom": [[2.851, 8.137, 12.923], [5.382, 1.337, 12.567], [10.011, 0.801, 13.914], [1.771, 7.775, 14.078], [4.104, 0.058, 10.47], [8.188, 0.898, 6.917], [1.486, 5.811, 5.268], [2.724, 0.276, 11.267], [1.2, 5.161, 12.502], [5.612, 6.841, 7.264], [10.018, 4.666, 8.527], [8.59, 3.598, 10.313], [6.204, 4.33, 21.146], [2.063, 1.444, 7.888], [8.836, 9.085, 10.39], [3.98, 1.221, 5.939], [5.26, 0.381, 6.51], [0.76, 6.857, 7.583], [5.217, 0.581, 8.11], [10.128, 4.132, 6.021], [8.543, 2.496, 7.243], [6.962, 6.324, 8.063], [1.515, 7.2, 6.177], [6.756, 0.891, 6.105], [4.861, 9.972, 9.219], [2.211, 5.62, 11.321], [9.651, 2.394, 10.667], [8.589, 0.837, 13.104], [9.312, 0.175, 5.942], [2.839, 1.853, 11.72], [6.643, 8.321, 14.979], [2.614, 7.149, 11.662], [3.102, 7.544, 6.391], [0.081, 9.204, 15.487], [1.522, 3.103, 14.107], [2.569, 9.69, 12.447], [6.265, 9.425, 9.827], [2.343, 2.169, 15.15], [1.557, 0.027, 10.174], [10.287, 1.677, 9.337], [6.827, 5.492, 9.523], [8.312, 4.922, 13.532], [1.259, 4.335, 5.981], [4.125, 8.691, 8.526], [1.51, 5.699, 9.87], [7.865, 5.227, 7.197], [2.407, 1.551, 6.258], [0.064, 6.618, 15.862], [1.04, 7.894, 15.513], [0.943, 5.465, 8.404], [9.067, 4.085, 7.276], [7.736, 9.16, 9.208], [4.363, 7.916, 13.432], [0.387, 9.993, 7.807], [10.455, 0.322, 15.398], [8.842, 1.336, 11.581], [1.448, 0.438, 5.562], [7.554, 1.759, 13.93], [3.435, 4.567, 11.211], [7.754, 7.709, 8.496], [0.409, 2.904, 11.556], [8.077, 10.421, 8.262], [7.932, 5.059, 10.675], [0.585, 3.733, 12.942], [0.643, 8.482, 5.624], [5.111, 9.277, 6.185], [0.287, 9.986, 6.184], [4.492, 8.036, 7.069], [2.027, 2.975, 5.524], [0.948, 0.635, 8.808], [1.867, 4.512, 7.484], [2.155, 8.036, 16.689], [8.364, 9.717, 25.194], [6.451, 7.901, 21.099], [4.483, 9.71, 26.68], [5.955, 2.665, 22.923], [4.889, 7.879, 22.552], [8.629, 2.71, 23.052], [3.343, 9.766, 22.95], [9.882, 4.556, 19.152], [7.646, 4.804, 15.032], [7.352, 9.789, 21.179], [0.529, 0.956, 26.291], [7.373, 2.667, 21.348], [7.248, 0.968, 24.91], [0.706, 6.24, 22.851], [8.635, 6.287, 22.81], [5.78, 0.963, 26.304], [7.244, 6.053, 21.106], [3.121, 6.201, 25.2], [3.394, 6.176, 23.132], [1.674, 9.703, 26.718], [0.85, 4.491, 20.902], [4.483, 6.205, 26.681], [3.409, 4.512, 21.173], [1.675, 6.2, 26.718], [6.421, 5.826, 19.083], [6.928, 6.217, 26.732], [1.678, 2.702, 26.717], [0.657, 2.789, 22.81], [4.533, 4.461, 24.716], [0.531, 7.954, 26.295], [4.529, 0.958, 24.719], [0.53, 4.453, 26.294], [2.161, 2.815, 21.342], [0.825, 7.669, 20.801], [4.486, 2.713, 26.673], [8.908, 6.383, 19.827], [10.004, 0.995, 22.609], [2.23, 6.165, 21.471], [4.805, 3.671, 13.271], [4.863, 0.978, 22.594], [0.362, 10.33, 18.69], [10.051, 4.493, 22.602], [9.776, 0.968, 24.707], [3.393, 2.699, 23.034], [9.78, 7.962, 24.711], [4.533, 7.953, 24.722], [9.733, 9.717, 26.665], [5.78, 4.463, 26.306], [8.366, 6.217, 25.199], [5.915, 6.151, 22.793], [7.251, 7.965, 24.914], [6.929, 2.714, 26.726], [6.926, 9.714, 26.723], [8.651, 9.711, 23.042], [4.815, 4.41, 22.647], [6.203, 1.032, 21.006], [2.002, 0.953, 24.903], [9.734, 6.211, 26.673], [8.119, 9.778, 13.015], [8.364, 2.718, 25.195], [3.119, 9.704, 25.201], [4.395, 8.911, 18.183], [9.991, 7.986, 22.576], [9.118, 8.673, 20.821], [9.778, 4.465, 24.71], [2.006, 7.952, 24.91], [7.251, 4.47, 24.915], [2.002, 4.453, 24.904], [2.314, 2.793, 19.268], [9.736, 2.713, 26.667], [5.782, 7.96, 26.308], [3.119, 2.705, 25.196], [5.794, 0.537, 16.923], [7.361, 4.786, 12.216], [6.502, 4.306, 18.006], [3.485, 1.022, 21.058], [4.464, 2.916, 11.523], [4.576, 6.376, 16.747], [9.356, 0.836, 16.471], [8.983, 6.293, 10.889], [3.652, 1.472, 14.535], [8.9, 6.445, 13.797], [5.887, 9.705, 22.72], [8.917, 7.98, 11.971], [1.02, 1.031, 21.175], [9.572, 3.914, 13.484], [3.552, 7.655, 21.075], [10.303, 2.704, 18.512], [3.531, 2.113, 18.078], [0.67, 6.077, 18.748], [7.12, 9.728, 19.123], [8.819, 4.249, 21.0], [7.583, 3.203, 19.1], [6.063, 8.953, 13.377], [2.193, 9.97, 21.326], [2.831, 3.018, 16.501], [8.603, 6.366, 15.905], [0.73, 9.649, 22.701], [4.784, 3.461, 18.576], [9.454, 0.993, 18.427], [1.392, 0.985, 15.709], [8.87, 5.086, 17.366], [6.214, 9.347, 17.482], [10.149, 7.735, 19.268], [5.559, 2.114, 14.299], [7.006, 7.675, 12.161], [8.74, 1.028, 21.053], [3.462, 7.213, 17.887]]}, "structure_after_r2SCAN": {"cell_angstrom": [10.5, 10.5, 32.0], "elements": "Si O O O O Si O Si O O O O O O O O Si O O O O Si Si O Si Si Si Si O O O O O O O O O Si O O O Si Si O O O Si O Si Si Si Si O O Si O O O O O O O Si Si O O Si Si O Si O O Hf O O O Hf O O Hf O Hf Hf Hf O O O Hf Hf Hf O O O O O O O O O O O Hf O Hf Hf O O O Hf Hf O Hf O Hf O O O O O Hf Hf O O O O O Hf O O O O Hf Hf O Hf O O O O O O O Hf Hf O O Te O Te O O O O O O Te O O O O Te O O O O Te Te O Te O O Te O O Te Te Te O O Te", "tags": "111110011001101000000000011101110111111111001001100110110110101100000001212111111121211212121212122122221121111111212222212221112212211122221222111111111111111111111111111111111111", "positions_angstrom": [[2.801, 8.186, 12.906], [5.301, 1.375, 12.686], [9.968, 0.798, 13.88], [1.711, 7.91, 14.077], [4.118, 0.082, 10.469], [8.188, 0.898, 6.917], [1.486, 5.811, 5.268], [2.735, 0.321, 11.257], [1.15, 5.167, 12.473], [5.612, 6.841, 7.264], [10.018, 4.666, 8.527], [8.546, 3.578, 10.243], [5.438, 4.968, 20.962], [2.063, 1.444, 7.888], [8.837, 9.093, 10.362], [3.98, 1.221, 5.939], [5.26, 0.381, 6.51], [0.76, 6.857, 7.583], [5.217, 0.581, 8.11], [10.128, 4.132, 6.021], [8.543, 2.496, 7.243], [6.962, 6.324, 8.063], [1.515, 7.2, 6.177], [6.756, 0.891, 6.105], [4.861, 9.972, 9.219], [2.191, 5.64, 11.323], [9.597, 2.375, 10.634], [8.53, 0.829, 13.095], [9.312, 0.175, 5.942], [2.827, 1.893, 11.709], [6.513, 8.361, 14.888], [2.522, 7.186, 11.665], [3.102, 7.544, 6.391], [-0.048, 9.275, 15.554], [1.46, 3.072, 14.016], [2.574, 9.744, 12.44], [6.262, 9.423, 9.824], [2.254, 2.222, 15.127], [1.574, 0.044, 10.165], [10.255, 1.646, 9.321], [6.787, 5.486, 9.496], [8.275, 4.945, 13.445], [1.259, 4.335, 5.981], [4.125, 8.691, 8.526], [1.519, 5.7, 9.859], [7.865, 5.227, 7.197], [2.407, 1.551, 6.258], [-0.057, 6.663, 15.707], [0.921, 7.96, 15.481], [0.943, 5.465, 8.404], [9.067, 4.085, 7.276], [7.73, 9.162, 9.199], [4.322, 7.92, 13.365], [0.387, 9.993, 7.807], [10.376, 0.401, 15.396], [8.774, 1.348, 11.571], [1.448, 0.438, 5.562], [7.495, 1.725, 13.943], [3.431, 4.61, 11.229], [7.754, 7.709, 8.496], [0.354, 2.912, 11.504], [8.077, 10.421, 8.262], [7.901, 5.04, 10.624], [0.527, 3.739, 12.886], [0.643, 8.482, 5.624], [5.111, 9.277, 6.185], [0.287, 9.986, 6.184], [4.492, 8.036, 7.069], [2.027, 2.975, 5.524], [0.948, 0.635, 8.808], [1.867, 4.512, 7.484], [1.97, 8.036, 16.709], [7.489, 10.304, 24.988], [5.564, 8.48, 20.849], [3.608, 10.297, 26.475], [5.115, 3.265, 22.688], [4.011, 8.46, 22.331], [7.778, 3.243, 22.86], [2.484, 10.337, 22.743], [9.146, 4.983, 19.099], [7.582, 4.97, 14.926], [6.517, 10.356, 20.959], [-0.346, 1.542, 26.086], [6.567, 3.261, 21.138], [6.374, 1.555, 24.705], [-0.131, 6.808, 22.611], [7.787, 6.884, 22.638], [4.906, 1.55, 26.099], [6.457, 6.682, 20.938], [2.246, 6.788, 24.994], [2.529, 6.779, 22.9], [0.799, 10.29, 26.513], [0.074, 4.969, 20.75], [3.608, 6.791, 26.476], [2.618, 5.102, 20.96], [0.801, 6.787, 26.513], [5.642, 6.422, 18.821], [6.054, 6.803, 26.527], [0.804, 3.288, 26.512], [-0.157, 3.353, 22.677], [3.658, 5.047, 24.511], [-0.343, 8.54, 26.09], [3.655, 1.545, 24.514], [-0.344, 5.04, 26.089], [1.376, 3.376, 21.175], [-0.006, 8.345, 20.676], [3.612, 3.299, 26.468], [8.139, 6.849, 19.626], [9.163, 1.582, 22.414], [1.374, 6.741, 21.181], [4.73, 3.718, 13.32], [4.046, 1.561, 22.396], [-0.365, 10.715, 18.88], [9.272, 5.052, 22.465], [8.901, 1.554, 24.502], [2.567, 3.288, 22.84], [8.906, 8.548, 24.506], [3.659, 8.539, 24.516], [8.859, 10.303, 26.46], [4.905, 5.05, 26.101], [7.492, 6.803, 24.994], [5.079, 6.771, 22.606], [6.377, 8.551, 24.709], [6.054, 3.301, 26.521], [6.051, 10.301, 26.518], [7.795, 10.304, 22.822], [3.997, 5.028, 22.441], [5.394, 1.618, 20.791], [1.128, 1.54, 24.698], [8.86, 6.798, 26.467], [8.08, 9.76, 13.008], [7.49, 3.304, 24.99], [2.244, 10.291, 24.996], [4.276, 8.977, 17.59], [9.142, 8.566, 22.388], [8.206, 9.111, 20.636], [8.903, 5.052, 24.505], [1.132, 8.538, 24.704], [6.376, 5.057, 24.71], [1.128, 5.039, 24.699], [1.748, 3.363, 19.072], [8.862, 3.3, 26.462], [4.907, 8.547, 26.103], [2.244, 3.291, 24.991], [5.714, 0.502, 16.243], [7.315, 4.755, 12.149], [5.842, 4.89, 17.737], [2.683, 1.584, 20.866], [4.455, 2.965, 11.596], [4.172, 6.187, 16.603], [9.292, 1.055, 16.406], [8.948, 6.278, 10.835], [3.638, 1.572, 14.67], [8.896, 6.469, 13.597], [5.041, 10.278, 22.497], [8.917, 7.962, 11.924], [0.232, 1.638, 21.04], [9.52, 3.922, 13.452], [2.714, 8.224, 20.822], [9.691, 3.102, 18.548], [3.067, 2.524, 18.139], [0.038, 6.63, 18.86], [6.384, 10.33, 18.888], [8.054, 4.802, 20.907], [6.99, 3.921, 18.936], [6.004, 8.967, 13.245], [1.331, 10.539, 21.12], [2.537, 3.205, 16.434], [8.487, 6.605, 15.685], [-0.118, 10.244, 22.504], [4.317, 3.909, 18.484], [8.869, 1.418, 18.279], [1.342, 1.008, 15.693], [8.49, 5.522, 17.248], [6.117, 9.495, 17.206], [9.379, 8.221, 19.111], [5.525, 2.175, 14.399], [6.996, 7.677, 12.101], [7.948, 1.596, 20.807], [3.357, 7.293, 17.806]]}, "run_times": ["melt and quench of 2 cells with the learned potential PET-MAD, 64 runs (180 atoms): 2,871 to 10,060 s each on 4 vCPUs (AMD EPYC, Intel Xeon).", "r²SCAN relaxation, 128 runs (180 atoms): 181 to 1,734 s each on 16 vCPUs (AMD EPYC, Intel Xeon).", "HSE06 single point, 4 runs (180 atoms): 1,315 to 2,470 s each on 16 vCPUs (Intel Xeon)."]}